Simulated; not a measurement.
{"formula": "CoSc2TiO6", "space_group": "R3", "property": "relaxed structure and formation energy", "method": {"name": "r²SCAN+U (U = 2.3 eV on Co and 1.4 eV on Ti)", "program": "dft", "known_error": "On oxides and halides with a U in our tests, it missed measured formation enthalpies by 0.03 eV per atom and volumes by 1% on average. Its competing phases and elements may have used any of our builds. Put on one zero, their energies agreed within 0.13 meV per atom in nine of ten, but about one magnetic run in fifty ended in another state."}, "notes": ["A learned potential took the relaxation's first steps, and DFT finished it. No distortion of lower symmetry was looked for, except any that an order of spins or orbitals brings, so the crystal may be unstable against one.", "The hull is built from a list of measured and predicted phases of these elements, in the same method. Most of those were relaxed by a learned potential and then loosely by DFT, which in a few left the potential's cell as it was.", "The energies of the metals with a U, and of O₂, F₂ and Cl₂, each have a shift that is fitted to measured formation enthalpies.", "A label such as Sc1 counts that element's sites, in the structure's order.", "Our list of phases has no other structure of this formula, so none was compared.", "Its gap is called direct or indirect in the zone of the magnetic cell, which is twice as large as the crystal's primitive cell and folds its bands.", "In our tests on oxides, the gap in r²SCAN with a U missed measured ones by 0.5 eV on average, and was about as often too wide as too narrow.", "r²SCAN+U can choose the wrong magnetic order, or give one to a crystal that really has none."], "caution": "Some of these results are doubtful; see the notes after them.", "structure": {"cell": {"a": 5.218, "c": 14.017}, "sites": [["Co", "3a", 0, 0, 0], ["Sc", "3a", 0, 0, 0.2162], ["Sc", "3a", 0, 0, 0.7144], ["Ti", "3a", 0, 0, 0.5065], ["O", "9b", 0.0029, 0.7104, 0.6072], ["O", "9b", 0.0066, 0.3671, 0.7787]], "relaxed_in": "r²SCAN+U (U = 2.3 eV on Co and 1.4 eV on Ti)", "before_relaxation": {"source": "a calculated one from the Alexandria database", "space_group": "R3", "cell": {"a": 5.252, "c": 14.162}, "sites": [["Co", "3a", 0, 0, 0], ["Sc", "3a", 0, 0, 0.2163], ["Sc", "3a", 0, 0, 0.7128], ["Ti", "3a", 0, 0, 0.5053], ["O", "9b", 0.0037, 0.7097, 0.607], ["O", "9b", 0.0059, 0.3669, 0.7784]]}}, "values": {"formation_energy_eV_per_atom": -3.204, "energy_above_hull_meV_per_atom": 22, "band_gap_eV": 3.14, "gap_is_direct": true, "least_direct_gap_eV": 3.14, "density_g_per_cm3": 4.41, "volume_Å3_per_atom": 11.02, "magnetic_order": "antiferromagnetic", "kind_of_order_is_decided_in_this_method": true, "net_moment_μB_per_formula_unit": 0.0, "dimensions_of_bonding": 3, "is_polar": true, "nearest_neighbours_Å": {"Ti–O": 1.9, "Co–O": 2.03, "Sc–O": 2.04}, "neighbours": {"Co": "6 O (3 at 2.03 and 3 at 2.27 Å) [CoO₆ octahedron, uneven bonds, angles 77 to 104°]", "Sc1": "6 O (3 at 2.04 and 3 at 2.19 Å) [ScO₆ octahedron, angles 80 to 105°]", "Sc2": "6 O (3 at 2.10 and 3 at 2.14 Å) [ScO₆ octahedron, angles 76 to 103°]", "Ti": "6 O (3 at 1.90 and 3 at 2.07 Å) [TiO₆ octahedron, angles 79 to 101°]", "O1": "1 Co at 2.03 Å, 2 Sc at 2.04 and 2.14 Å and 1 Ti at 2.07 Å", "O2": "1 Ti at 1.90 Å, 2 Sc at 2.10 and 2.19 Å and 1 Co at 2.27 Å"}, "shortest_distances_of_other_pairs_Å": {"Sc–Ti": 2.91, "Co–Sc": 3.03, "Co–Ti": 3.76, "Sc–Sc": 3.8}, "lowest_mixture_of_other_formulas": [{"formula": "Sc2O3", "space_group": "Ia-3", "share_of_atoms": 0.5, "formation_energy_eV_per_atom": -3.946, "structure_is_from": "the Materials Project"}, {"formula": "CoTiO3", "space_group": "R-3", "share_of_atoms": 0.5, "formation_energy_eV_per_atom": -2.507, "structure_is_from": "the Materials Project"}], "energy_above_that_mixture_meV_per_atom": 22}, "notes_on_the_results": {"notes": ["The lowest orders that were compared lie within 1 meV per magnetic atom of each other, so in this method the crystal would order only below about 10 K, if at all, unless other pairs of spins couple more strongly.", "Through its 6 O, Co shares a face with 1 Sc, edges with 3 Sc, and corners with 3 Sc and 6 Ti. Through its 6 O, Sc1 shares a face with 1 Co, edges with 3 Ti, and corners with 3 Co and 6 Sc (Sc–O–Sc 126 to 131°). Through its 6 O, Sc2 shares a face with 1 Ti, edges with 3 Co, and corners with 6 Sc (Sc–O–Sc 126 to 131°) and 3 Ti. Through its 6 O, Ti shares a face with 1 Sc, edges with 3 Sc, and corners with 6 Co and 3 Sc.", "The formation energy is relative to Co's fitted energy, hcp Sc (ferromagnetic in r²SCAN, unlike the real metal; the moments lower that metal by about 40 meV per Sc atom), Ti's fitted energy and O₂'s fitted energy.", "Occupations of the d shells' natural orbitals, out of 1 for each spin, with U = 2.3 eV on Co and 1.4 eV on Ti: Co, majority 1.00 × 3, 0.99 × 2 and minority 0.99 × 2, 0.12 × 2, 0.04; Ti, 0.29 × 2, 0.18, 0.17 × 2 in both spins.", "The electrons with a U may settle in several states, and this is the lowest that a search found in this cell."]}, "run_times": {"relaxation_and_ground_state": ["The learned potential PET-OMat, first guess at the structure, which DFT may not use (10 atoms): 19 s on 4 vCPUs (AMD EPYC).", "r²SCAN+U single point, 11 runs: from 6 s (10 atoms, 98 k-points, light settings) to 28 s (10 atoms, 7×7×7 k-mesh, spin-polarised) on 4 vCPUs (AMD EPYC), summing to 2.4 min.", "r²SCAN+U single point, 4 runs (spin-polarised): from 13 s (20 atoms, 54 k-points, light settings) to 16 s (20 atoms, 64 k-points, light settings) on 16 vCPUs (AMD EPYC), summing to 57 s.", "r²SCAN+U search for the lowest filling of the orbitals, 2 runs (spin-polarised, light settings): 9 s (20 atoms, 16 k-points) and 24 s (10 atoms, 25 k-points) on 4 vCPUs (AMD EPYC).", "r²SCAN+U relaxation (10 atoms, 98 k-points, spin-polarised, 6 steps): 12 s on 16 vCPUs (AMD EPYC).", "r²SCAN+U single point with band energies, 2 runs (20 atoms, 196 k-points, spin-polarised): 18 s (bands at 25 k-points) and 22 s (bands at 48 k-points) on 16 vCPUs (AMD EPYC).", "Together these used 42 vCPU-minutes."]}}